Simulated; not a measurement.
{"film": "amorphous InGaZnO₄ (cooled at 3 K/ps)", "defect": "an oxygen vacancy", "method": "Plane-wave PAW DFT in VASP 6.6.1, with the potentials In_d, Ga_d_GW, Zn, O and H, at 450 eV, in a periodic amorphous cell of about 72 metal atoms, made self-consistent at the one k-point (¼, ¼, ¼). Each run begins with a rough one in PBEsol, which in a charged cell gives a BRMIX warning, as it starts from neutral atoms. Every run is a single point at a structure that r²SCAN relaxed in our DFT code, in a cell that a learned potential had quenched. A defect's structure is a minimum from a search about one site. It needn't be the lowest there, nor its charge the stable one. The cell has one defect for about 100 O, and a uniform background cancels any charge. Its O are matched to the perfect film's by the least movement, which also names any vacant site, and a distance from the defect is from the nearest of that site and its H. r²SCAN and LAK are meta-GGAs, and HSE06 is a screened hybrid. A shift is a core electron's binding energy, as XPS sees it, less its element's mean in the perfect cell. An initial-state shift has no hole, and is that of the depth of r²SCAN's 1s level, for the metals too. A shift with the hole comes from the cost in total energy of taking an electron from one atom's O 1s, In 3d, Ga 2p or Zn 2p shell and out of the cell, while the valence electrons relax, without spin, and the atoms and the other core electrons are held. That cost less the 1s level's depth is set against its mean over eight O, or two atoms of that metal, drawn at random from the perfect cell, and the difference is added to the initial-state shift. A defect's cell is aligned with the perfect one on the levels of the half of the atoms that lie furthest from the defect. The atoms described are any hydroxyl's O, the nearest metal to any H on metal and, where electrons are trapped, the nearby metal or pair of metals whose spheres gain most s electrons in r²SCAN. Beside an H, those must also match the metals that hold the electrons in our DFT code. If that leaves no O or no metal, the most changed one is added, which is that within 4 Å whose 1s level the defect moves most, up or down. In, Ga and Zn count as bonded to O within 2.65, 2.35 and 2.5 Å, and to H within 2.45, 2.2 and 2.25, and H to O within 1.3.", "film's_making": "The film is modelled by 8 cubic, periodic and stoichiometric cells of 168 atoms, with no surface and no hydrogen of their own. A learned potential cooled each from a melt, at 3 K/ps from 1,900 to 700 K, at no pressure. r²SCAN relaxed the cells to zero pressure, though a cube keeps a shear stress of about 1 GPa, and aged them: it put a vacancy (neutral, and +2) or a proton at each O, or a hydride beside each metal atom, relaxed, undid that and relaxed again, and kept any form that was over 0.04 eV lower with no O–O or metal–metal bond. A wider search can still find lower ones. A sputtered or ALD film isn't made so, and its structure may differ.", "known_errors": "An initial-state shift can have the wrong sign beside a defect: in our first 450 or so defects, r²SCAN's hole added 0.4 to 1.0 eV at a hydroxyl, and took 0.3 to 1.0 eV from a metal with trapped electrons, 0.2 ± 0.1 from a hydride's metal and 0.1 ± 0.2 from an O beside a vacancy. Beside a charged defect that was alone, with no free carriers, the shifts would be roughly 0.2 eV higher for each positive charge and lower for each negative one, which can be 100% of them, and that isn't added. The few drawn atoms leave the zero of the shifts with a hole unsure by about 0.04 eV, or 8% of a shift of 0.5 eV. In five defects' cells, a cutoff of 600 eV or four k-points moved r²SCAN's shifts by at most 0.01 eV, or 2% of their mean size. Between gases, such shifts were within about 5% of those of PySCF with all electrons, though each metal had only two or three gases. No larger cell was tried, and no second code has repeated a film.", "lab_check": "Against hydroxyls' measured O 1s shifts in eight crystalline hydroxides and oxyhydroxides, r²SCAN's were 14% (0.16 eV) off on average, mostly too small, which passes our bar of 25%. LAK's and HSE06's were 12% off. In amorphous InGaZnO₄, ZnGa₂O₄ and ZnAl₂O₄, seven separations of O 1s from a metal's line, less the same in that metal's own oxide, were 92% (0.23 eV) off in r²SCAN, which misses that bar, though the sources themselves scatter by 0.1 to 0.3 eV. The shifts of metal–metal bonds in GaSe and InSe had the right sign and were 33% too small, but are too few for a test. No shift at a vacancy or a hydride was checked.", "series": "XPS shifts: oxygen vacancies in amorphous InGaZnO₄ (cooled at 3 K/ps)", "cell": {"name": "cell 6, site 88", "atoms_with_no_defect": "In24 Ga24 Zn24 O96", "side_Å": 12.9, "film's_density_g/cm³": 5.88}, "charge": "+2", "metals_about_the_vacant_site_in_the_perfect_film": "In2Ga", "atoms_within_4_Å_of_the_defect_or_described_below,_by_their_numbers_in_this_cell,_xyz_in_Å": "the vacant site: 0.00 0.00 0.00; O 95: 0.55 -0.83 -1.06; O 145: -0.06 -0.26 1.78; In 10: 1.73 -0.63 0.77; Ga 41: -1.73 0.47 1.07; Ga 39: 1.27 0.56 -2.08; O 166: 2.21 1.16 -0.40; In 15: -1.18 -2.06 -1.26; O 74: -2.60 -0.84 0.13; O 77: -2.32 1.88 -0.01; O 89: 0.18 1.94 -2.56; O 122: -0.86 -2.92 1.09; Ga 42: 1.88 2.63 0.70; O 113: 0.22 3.33 0.45; O 108: -2.16 -0.54 -2.64; Zn 54: -3.12 0.76 -1.46; In 1: -1.05 3.14 -1.24; In 4: 0.01 1.24 3.34; O 81: -1.99 1.27 2.68; O 159: 1.99 1.89 2.40; O 164: 3.42 -1.35 -0.37; Zn 63: -0.75 -1.97 3.06; O 144: 0.95 -3.71 -0.85; O 125: 0.75 -0.37 -3.90", "about_this_form": ["A wider search in r²SCAN has since found a lower form at this site and charge."], "atoms": [{"line": "O 1s of atom 145", "is": "the most changed O within 4 Å", "neighbours_(and_how_many_O_each_metal_has)": "Ga at 1.96 Å (4 O), In at 2.09 Å (5 O), In at 2.17 Å (5 O), Zn at 2.25 Å (5 O)", "from_the_defect_Å": 1.8, "in_the_perfect_film": "Zn at 2.02 Å (4 O), In at 2.07 Å (6 O), Zn at 2.10 Å (5 O), In at 2.12 Å (5 O)", "moved_from_there_Å": 1.42, "initial-state_shift_in_r²SCAN_eV": 0.66, "of_which_the_change_from_the_perfect_film_eV": 0.89, "shift_with_the_hole_eV": {"r²SCAN": 0.43, "LAK": 0.44, "HSE06": 0.48}}, {"line": "Ga 2p of atom 41", "is": "the most changed metal within 4 Å", "neighbours": "O at 1.82, 1.83, 1.88 and 1.96 Å; nearest metal Zn at 2.91 Å", "from_the_defect_Å": 2.09, "in_the_perfect_film": "O at 1.81, 1.86, 1.87 and 1.88 Å; nearest metal Zn at 2.79 Å", "moved_from_there_Å": 0.32, "initial-state_shift_in_r²SCAN_eV": 0.21, "of_which_the_change_from_the_perfect_film_eV": 0.3, "shift_with_the_hole_eV": {"r²SCAN": 0.13, "LAK": 0.13, "HSE06": 0.15}}], "other_atoms_within_4_Å": {"columns": "the atom (and its neighbours), its distance from the defect in Å, its initial-state shift in r²SCAN, and the change in that from the perfect film, in eV", "rows": ["O 95 (In2Ga, was In2Ga2) 1.45 0.03 0.16", "In 10 (5 O, was 6 O) 2.00 0.60 0.26", "Ga 39 (5 O, was 4 O) 2.50 0.25 0.00", "O 166 (In2Ga2) 2.53 0.53 -0.20", "In 15 (6 O, was 7 O) 2.69 0.44 -0.04", "O 74 (InGaZn2) 2.73 0.08 0.19", "O 77 (In2GaZn) 2.99 0.14 -0.01", "O 89 (In3Ga) 3.21 0.13 -0.08", "O 122 (In2GaZn, was In2Ga) 3.23 -0.06 0.16", "Ga 42 (4 O) 3.31 0.01 -0.21", "O 113 (InGaZn) 3.37 -0.35 -0.06", "O 108 (In2GaZn) 3.45 0.12 0.26", "Zn 54 (5 O) 3.53 -0.11 -0.02", "In 1 (6 O) 3.53 -0.51 -0.07", "In 4 (5 O) 3.56 0.17 0.20", "O 81 (In2Ga) 3.58 -0.34 -0.41", "O 159 (InGaZn2, was In2GaZn) 3.65 0.09 -0.07", "O 164 (In4) 3.69 0.47 0.06", "Zn 63 (5 O, was 4 O) 3.72 0.20 0.25", "O 144 (In2Zn, was In3Zn) 3.92 -0.40 0.22", "O 125 (InGa2Zn, was InGaZn2) 3.98 0.47 0.29"]}, "initial-state_shifts_in_r²SCAN_of_the_cell's_95_O": {"mean_change_from_the_perfect_film_of_the_14_within_4_Å_eV": 0.1, "greatest_eV": {"here": 1.05, "at_the_same_sites_in_the_perfect_film": 0.91}, "number_over_+0.8_eV": {"here": 1, "at_the_same_sites_in_the_perfect_film": 2}}, "rough_addition_to_the_shifts_beside_the_defect_if_it_were_alone,_with_no_background_or_free_carriers,_as_a_point_charge_in_the_film's_calculated_static_permittivity_eV": 0.41, "mean_seconds_for_one_hole_on_16_vCPUs,_with_the_last_two_starting_from_r²SCAN's_orbitals": {"the start in PBEsol": 304, "r²SCAN": 522, "LAK": 512, "HSE06": 3064}, "run_times": ["r²SCAN ground state, with core levels and field gradients, in VASP, 2 runs (167 to 168 atoms): 721 to 799 s each on 16 vCPUs (AMD EPYC).", "single points with a core hole in r²SCAN, then LAK, then HSE06, in VASP, 2 runs (167 atoms): 3,657 to 5,149 s each on 16 vCPUs (AMD EPYC, Intel Xeon).", "LAK ground state, with core levels and field gradients, in VASP (167 atoms): 1,040 s on 16 vCPUs (AMD EPYC).", "HSE06 ground state, with core levels and field gradients, in VASP (167 atoms): 3,153 s on 16 vCPUs (AMD EPYC)."]}